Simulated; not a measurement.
{"formula": "CrCoRh6", "space_group": "P4/mmm", "property": "vacancy", "of": {"defect": "Cr vacancy", "charge": 0}, "method": {"name": "r²SCAN supercell, relaxed in a fixed cell", "program": "dft", "known_error": "In 25 pure metals the vacancy's energy was 0.3 eV from the measured one on average and up to 1.1 eV off; no alloy or metallic compound was checked, and of magnetic compounds only two oxides, whose O vacancies were 0.3 and 0.9 eV too high."}, "notes": ["It is in an antiferromagnetic supercell of 64 atoms that repeats every 10.6 Å.", "In the compound the chemical potential of Cr is at most its element's, and wherever it is lower, the vacancy costs less by as much.", "The remaining notes are on the crystal's structure and ground state.", "r²SCAN puts the magnetic metals Cr, Fe and Co too low in energy beside many of their compounds, so one that has been made can seem unstable, most of all where that element is among its competing phases.", "r²SCAN can give a metal moments that are too large, or that the real one lacks, and can choose the wrong order."], "structure": {"cell": {"a": 5.338, "c": 3.753}, "sites": [["Cr", "1a", 0, 0, 0], ["Co", "1c", 0.5, 0.5, 0], ["Rh", "2f", 0, 0.5, 0], ["Rh", "4k", 0.2497, 0.2497, 0.5]], "relaxed_in": "r²SCAN", "starting_structure": "a calculated one from the Alexandria database"}, "values": {"formation_energy_with_its_atom_put_in_its_element_eV": 2.69, "the_same_with_no_atom_moved_eV": 2.71, "element_as": "antiferromagnetic bcc Cr (space group Im-3m)", "change_of_net_moment_muB": 2.2}, "ground_state": {"method": "r²SCAN", "program": "dft", "energy_above_hull_meV_per_atom": 19, "magnetic_order": "antiferromagnetic"}, "notes_on_the_results": {"notes": ["Relaxing moves the nearest atoms: 12 Rh by 0.01 Å inwards.", "A learned potential (PET-OMat) gave DFT its first guess, and found no other low minimum by pushing the atoms around this vacancy."]}, "run_times": {"this_property": ["The learned potential PET-OMat, relaxations of a supercell with a vacancy (63 atoms, 1 defect position): 28 s on 16 vCPUs (AMD EPYC).", "r²SCAN relaxation in a fixed cell, 2 runs (16 k-points, spin-polarised): 26 s (64 atoms, 3 steps) and 65 s (63 atoms, 4 steps) on 16 vCPUs.", "r²SCAN single point, 3 runs (spin-polarised): from 42 s (16 atoms, 768 k-points) to 4.7 min (63 atoms, 192 k-points) on 16 vCPUs, summing to 6.2 min.", "r²SCAN single point (16 atoms, 64 k-points, spin-polarised): 31 s on 4 vCPUs (Intel Xeon).", "Together these used 2.2 vCPU-hours.", "Its runs, timed or not, include those on the perfect crystal, but not any shared ones behind its element's energy."]}}